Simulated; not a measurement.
{"formula": "MgCoNiSn", "space_group": "F-43m", "property": "Bader charges", "method": {"name": "r²SCAN, with Bader's analysis of the density", "program": "our DFT code", "known_error": "In our tests on over 100 crystals, our DFT code's and VASP's mean charges of an element differed by 0.01 e in the median, and by about 0.3 e at most, in perchlorates, where our DFT code's match a calculation with all the electrons."}, "notes": ["A Bader charge is not an oxidation state: in a salt it's usually smaller, and in an alloy it also counts how the atoms share the space.", "Our own script averages the atoms' charges, and gives any maximum of the density on a bond between two like atoms of a non-metal or metalloid to those atoms.", "Electrons between the atoms, as in an electride, count as an atom's unless the density has a maximum there.", "The values leave out spin–orbit coupling.", "The remaining notes are on the crystal's structure and ground state.", "r²SCAN puts the magnetic metals Cr, Fe and Co too low in energy beside many of their compounds, so one that has been made can seem unstable, most of all where that element is among its competing phases.", "r²SCAN can give a metal moments that are too large, or that the real one lacks, and can choose the wrong order."], "caution": "The crystal's structure or ground state is in some doubt; see the notes after the results.", "values": {"mean_charges_e": {"Mg": 1.6, "Co": -0.57, "Ni": -0.81, "Sn": -0.22}, "mean_basin_volumes_Å3": {"Mg": 5.2, "Co": 15.9, "Ni": 16.4, "Sn": 20.1}}, "structure": {"cell": {"a": 6.132}, "sites": [["Mg", "4a", 0, 0, 0], ["Co", "4c", 0.25, 0.25, 0.25], ["Ni", "4d", 0.75, 0.75, 0.75], ["Sn", "4b", 0.5, 0.5, 0.5]], "relaxed_in": "r²SCAN", "starting_structure": "a calculated one from the Open Quantum Materials Database"}, "ground_state": {"method": "r²SCAN", "program": "our DFT code", "energy_above_hull_meV_per_atom": 80, "magnetic_order": "ferromagnetic", "kind_of_order_is_decided_in_this_method": false}, "notes_on_the_results": {"notes": ["The remaining notes are on the crystal's structure and ground state.", "The magnetic order is undecided, since the lowest states are too close to rank with confidence."]}, "run_times": {"this_property": ["Our DFT code, r²SCAN single point with Bader charges (4 atoms, 16×16×16 k-mesh, spin-polarised): 72 s on 4 vCPUs (AMD EPYC)."]}}